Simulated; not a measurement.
{"formula": "Sc2Pd3Zn", "space_group": "P-3m1", "property": "orbital make-up of the electronic states", "method": {"name": "r²SCAN, with Löwdin's projections of the states", "program": "our DFT code", "known_error": "In our tests on 61 crystals, our DFT code and VASP agreed within 0.05 eV on a centre and 1 point on a share nine times in ten, but another choice of orbitals often changes a share by 10 to 60% of itself, and typically moves a centre by 0.1 eV, or by 0.3 for an early metal's d and 0.7 for a metal's p."}, "notes": ["Our DFT code projects the states on free atoms' orbitals, made orthogonal by Löwdin's method, and our own script averages over energy, so counts and shares are approximate.", "A shell's centre is the mean energy of the middle 80% of its filled states, over all its element's atoms, and its marks are the means around their 10% and 90% points. Its count includes its share of the bonds, so a formally empty shell has one too.", "In our tests against measurement (in arXiv:1505.05245 and arXiv:2007.11150), r²SCAN put the d states of Zn and Cd 1.6 to 3.2 eV too high.", "Energies are from the Fermi level, and states are counted down to −12 eV, or −17 for Sc 3d and Zn 3d. A shell may have gaps between its marks, so its centre is a mean and needn't be a level. Weight in a distant band can pull a mark far out, and the centre too.", "Densities of states are of both spins, and are converged to about 5%, except beside narrow peaks and in dips. Those at the Fermi level are averaged over about 0.1 eV, so beside a steep edge they take in its tail.", "The d shell of Sc is wide enough to take in part of the neighbours' states, so its weight in the filled states and at the Fermi level can be too high."], "caution": "Some of these results are doubtful; see the notes after them.", "values": {"filled_shells": {"Sc 3d": {"electrons_per_atom": 1.8, "centre_eV": -2.61, "lower_mark_eV": -4.9, "upper_mark_eV": -0.3}, "Pd 4d": {"electrons_per_atom": 9.3, "centre_eV": -3.56, "lower_mark_eV": -4.7, "upper_mark_eV": -2.4}, "Zn 3d": {"electrons_per_atom": 10.0, "centre_eV": -7.29, "lower_mark_eV": -7.4, "upper_mark_eV": -7.0}}, "states_at_the_fermi_level_per_eV_per_atom": 0.47, "mean_states_per_eV_per_atom_in_ranges_from_the_fermi_level": {"−1.5 to 0 eV": 0.4, "−0.3 to 0 eV": 0.56, "0 to 0.3 eV": 0.48, "0 to 1.5 eV": 0.7}, "shares_at_the_fermi_level_percent": {"Sc 3d": 40, "Pd 4d": 17, "the rest": 43}, "states_at_the_fermi_level_per_eV_per_atom_of_its_element": {"Sc 3d": 0.56, "Pd 4d": 0.16, "Zn 3d": 0.005}}, "structure": {"cell": {"a": 4.548, "c": 11.04}, "sites": [["Sc", "1a", 0, 0, 0], ["Sc", "1b", 0, 0, 0.5], ["Sc", "2d", "1/3", "2/3", 0.1819], ["Pd", "2c", 0, 0, 0.253], ["Pd", "2d", "1/3", "2/3", 0.4254], ["Pd", "2d", "1/3", "2/3", 0.9163], ["Zn", "2d", "1/3", "2/3", 0.6675]], "relaxed_in": "r²SCAN", "starting_structure": "a calculated one from the Alexandria database"}, "ground_state": {"method": "r²SCAN", "program": "our DFT code", "energy_above_hull_meV_per_atom": 19, "magnetic_order": "none"}, "notes_on_the_results": {"notes": ["Within 1.5 eV of the Fermi level the density of states, per eV and atom and averaged over about 0.1 eV, is highest (1.05) at +1.05 eV. Within 1.5 eV of the Fermi level it is lowest (0.21) at −1.00 eV.", "The rest of the states lies in shells that aren't named, such as most elements' outer s, or in no orbital, as between the atoms. At the Fermi level it is so large that the named shells are a poor description. Most metals' empty p shells aren't projected on, so their neighbours' counts and shares take in part of that weight."]}, "run_times": {"this_property": ["Our DFT code, r²SCAN single point with density of states (12 atoms, 324 k-points, 1,734-point k-mesh for the density of states): 22 s on 16 vCPUs (AMD EPYC)."]}}